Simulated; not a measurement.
{"formula": "Ca2NiAu3Al4", "space_group": "P-4m2", "property": "Mössbauer parameters", "of": {"nucleus": "197Au"}, "method": {"name": "r²SCAN", "program": "dft", "known_error": "Those of linear gold(I) were 11 to 38% too small, and those of square-planar gold(III) up to 1.9 mm/s off, most of all where the measured one is near zero."}, "notes": ["Spin–orbit coupling is left out, which can move the gradients at and beside Au. In our tests it moved some heavy elements' by next to nothing, and Bi's in Bi₂Se₃ by over half.", "The line was fitted to shifts from −1.47 to +2.45 mm/s, so one outside that range may be further off."], "structure": {"cell": {"a": 4.258, "c": 10.616}, "sites": [["Ca", "2g", 0, 0.5, 0.2442], ["Ni", "1a", 0, 0, 0], ["Au", "1b", 0.5, 0.5, 0], ["Au", "2g", 0, 0.5, 0.6402], ["Al", "1c", 0.5, 0.5, 0.5], ["Al", "1d", 0, 0, 0.5], ["Al", "2g", 0, 0.5, 0.8798]], "relaxed_in": "r²SCAN", "starting_structure": "a calculated one from the Alexandria database"}, "values": {"sites": {"Au1": {"isomer_shift_mm_per_s": null, "quadrupole_splitting_mm_per_s": 1.07, "Vzz_1e21_V_per_m2": 10.1, "asymmetry": 0, "Vzz_axis": "along c"}, "Au2": {"isomer_shift_mm_per_s": null, "quadrupole_splitting_mm_per_s": -0.26, "Vzz_1e21_V_per_m2": -2.44, "asymmetry": 0.3, "Vzz_axis": "along c (towards a neighbouring Al)"}}}, "ground_state": {"method": "r²SCAN", "program": "dft", "energy_above_hull_meV_per_atom": 94, "magnetic_order": "none"}, "notes_on_the_results": {"notes": ["The parameters are for atoms at rest. Velocities are for the γ ray of 77.3 keV. The splitting has the sign of eQVzz, for the ground level's tabulated quadrupole moment Q of +547 mb (Stone, IAEA, INDC(NDS)-0833, 2021). A site's number counts its element's sites in the structure's order.", "At Au1 the isomer shift comes out as +5.20 mm/s.", "At Au2 the isomer shift comes out as +5.91 mm/s.", "By Löwdin's projections in the DFT code, Au1's d orbitals hold 9.58 electrons, and dxy + dx²−y² − (dxz + dyz)/2 − dz² is −0.02, with z along the axis of Vzz; Au2's d orbitals hold 9.57 electrons, and dxy + dx²−y² − (dxz + dyz)/2 − dz² is +0.01, with z along the axis of Vzz. These counts move charge from anions to cations, so they compare only between sites with like neighbours, and to about 0.03 electron. A positive imbalance makes Vzz more positive, but uneven p orbitals, which aren't counted, often outweigh it.", "The isomer shift is against a source in Pt, from the density at the nucleus by a straight line that is fitted to the measured shifts of 12 sites. It misses those by nearly a fifth of their range, so the shift isn't given as a value."]}, "run_times": {"this_property": ["r²SCAN single point with electric field gradients (10 atoms, 2,000 k-points): 2.5 min on 4 vCPUs (Intel Xeon).", "r²SCAN single point with electric field gradients on a coarser k-mesh as a check (10 atoms, 968 k-points): 24 s on 4 vCPUs (Intel Xeon).", "r²SCAN single point (10 atoms, 432 k-points): 43 s on 4 vCPUs (Intel Xeon).", "Together these used 14 vCPU-minutes."]}}